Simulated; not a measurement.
{"formula": "YSc3Fe8", "space_group": "R3m", "property": "relaxed structure and formation energy", "method": {"name": "r²SCAN", "program": "dft", "known_error": "On magnetic metals in our tests, it missed measured formation enthalpies by 0.08 eV per atom and volumes by 2% on average. Its competing phases and elements may have used any of our builds. Put on one zero, their energies agreed within 0.13 meV per atom in nine of ten, but about one magnetic run in fifty ended in another state."}, "notes": ["A learned potential took the relaxation's first steps, and DFT finished it. No distortion of lower symmetry was looked for, except any that an order of spins or orbitals brings, so the crystal may be unstable against one.", "The hull is built from a list of measured and predicted phases of these elements, in the same method. Most of those were relaxed by a learned potential and then loosely by DFT, which in a few left the potential's cell as it was.", "In our tests the cohesive energies of 22 transition metals missed by 0.4 eV per atom on average, and a compound carries its elements' errors in proportion.", "The states at the Fermi level are averaged over about 0.1 eV.", "A label such as Sc1 counts that element's sites, in the structure's order.", "Our list of phases has no other structure of this formula, so none was compared.", "r²SCAN puts the magnetic metals Cr, Fe and Co too low in energy beside many of their compounds, so one that has been made can seem unstable, most of all where that element is among its competing phases. In our tests, the formation energies of CoSb, Co₂P, Zr₂Co, HfCo₂, FeGe, FeSi and Cr₃Si lay about 0.1 to 0.2 eV per atom above measured ones, but those of Pt's alloys with Cr or Fe (CrPt₃, FePt, FePt₃ and Fe₃Pt) lay about as far below.", "r²SCAN can give a metal moments that are too large, or that the real one lacks, and can choose the wrong order."], "structure": {"cell": {"a": 5.037, "c": 24.726}, "sites": [["Y", "3a", 0, 0, 0], ["Sc", "3a", 0, 0, 0.1264], ["Sc", "3a", 0, 0, 0.4997], ["Sc", "3a", 0, 0, 0.6228], ["Fe", "3a", 0, 0, 0.312], ["Fe", "3a", 0, 0, 0.8126], ["Fe", "9b", 0.1659, 0.8341, 0.3975], ["Fe", "9b", 0.1674, 0.8326, 0.8941]], "relaxed_in": "r²SCAN", "before_relaxation": {"source": "a calculated one from the Alexandria database", "space_group": "R3m", "cell": {"a": 4.976, "c": 24.36}, "sites": [["Y", "3a", 0, 0, 0], ["Sc", "3a", 0, 0, 0.1264], ["Sc", "3a", 0, 0, 0.4997], ["Sc", "3a", 0, 0, 0.6228], ["Fe", "3a", 0, 0, 0.3119], ["Fe", "3a", 0, 0, 0.8125], ["Fe", "9b", 0.1662, 0.8338, 0.3974], ["Fe", "9b", 0.1676, 0.8324, 0.8941]]}}, "values": {"formation_energy_eV_per_atom": -0.102, "energy_above_hull_meV_per_atom": 24, "cohesive_energy_eV_per_atom": 4.56, "band_gap_eV": 0.0, "states_at_fermi_level_per_eV_per_atom": 0.85, "unenhanced_sommerfeld_coefficient_mJ_per_K2_per_mol_of_atoms": 2.01, "density_g_per_cm3": 6.15, "volume_Å3_per_atom": 15.09, "magnetic_order": "ferrimagnetic", "kind_of_order_is_decided_in_this_method": true, "net_moment_μB_per_formula_unit": 13.87, "dimensions_of_bonding": 3, "is_polar": true, "nearest_neighbours_Å": {"Fe–Fe": 2.49, "Sc–Fe": 2.89, "Y–Fe": 2.96}, "neighbours": {"Y": "12 Fe (3 at 2.96, 6 at 2.98 and 3 at 3.00 Å) and 4 Sc (3 at 3.10 and 1 at 3.13 Å)", "Sc1": "12 Fe (3 at 2.89 and 9 at 2.95 Å), 3 Sc at 3.07 Å and 1 Y at 3.13 Å", "Sc2": "12 Fe (3 at 2.91, 6 at 2.94 and 3 at 2.95 Å) and 4 Sc (1 at 3.04 and 3 at 3.07 Å)", "Sc3": "12 Fe (6 at 2.95, 3 at 2.96 and 3 at 3.05 Å), 1 Sc at 3.04 Å and 3 Y at 3.10 Å", "Fe1": "6 Fe (3 at 2.54 and 3 at 2.56 Å), 3 Y at 2.96 Å and 3 Sc at 2.96 Å [icosahedron]", "Fe2": "6 Fe at 2.49 Å and 6 Sc at 2.95 Å [icosahedron]", "Fe3": "6 Fe at 2.49 to 2.56 Å, 4 Sc (1 at 2.91, 2 at 2.95 and 1 at 3.05 Å) and 2 Y at 2.98 Å [icosahedron]", "Fe4": "6 Fe at 2.49 to 2.54 Å, 5 Sc (1 at 2.89, 2 at 2.94 and 2 at 2.95 Å) and 1 Y at 3.00 Å [icosahedron]"}, "lowest_mixture_of_other_formulas": [{"formula": "ScFe2", "space_group": "Fd-3m", "share_of_atoms": 0.75, "formation_energy_eV_per_atom": -0.164, "structure_is_from": "the Materials Project"}, {"formula": "Y6Fe23", "space_group": "Fm-3m", "share_of_atoms": 0.21, "formation_energy_eV_per_atom": -0.017, "structure_is_from": "the Materials Project"}, {"formula": "Y", "share_of_atoms": 0.04}], "energy_above_that_mixture_meV_per_atom": 24}, "notes_on_the_results": {"notes": ["The formation energy is relative to hcp Y (ferromagnetic in r²SCAN, unlike the real metal; the moments lower that metal by about 40 meV per Y atom), hcp Sc (ferromagnetic in r²SCAN, unlike the real metal; the moments lower that metal by about 40 meV per Sc atom) and ferromagnetic bcc Fe.", "The relaxed crystal is itself among the listed phases, one from Alexandria."]}, "run_times": {"relaxation_and_ground_state": ["The learned potential PET-OMat, first guess at the structure, which DFT may not use (12 atoms): 13 s on 4 vCPUs (Intel Xeon).", "r²SCAN single point, 2 runs (12 atoms, spin-polarised): 50 s (64 k-points) and 99 s (256 k-points, light settings) on 4 vCPUs (Intel Xeon).", "r²SCAN single point (12 atoms, 256 k-points, spin-polarised, light settings): 59 s on 16 vCPUs (AMD EPYC).", "r²SCAN relaxation, 5 runs (spin-polarised): from 14 s (12 atoms, 256 k-points, 2 steps) to 1.7 min (12 atoms, 256 k-points, 7 steps) on 16 vCPUs (AMD EPYC), summing to 3.7 min.", "r²SCAN single point, 9 runs (12 atoms, 256 k-points, light settings): from 17 s to 91 s (both of those: spin-polarised) on 4 vCPUs, summing to 7.7 min.", "r²SCAN single point, 13 runs (spin-polarised): from 14 s to 94 s (both of those: 24 atoms, 128 k-points, light settings) on 16 vCPUs, summing to 8.4 min.", "r²SCAN single point with band energies (12 atoms, 500 k-points, bands at 150 k-points, spin-polarised): 40 s on 16 vCPUs (AMD EPYC).", "Together these used 4.4 vCPU-hours."]}}